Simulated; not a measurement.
{"formula": "AgRhO3", "space_group": "R-3", "property": "Bader charges", "method": {"name": "r²SCAN, with Bader's analysis of the density", "program": "our DFT code", "known_error": "In our tests on over 100 crystals, our DFT code's and VASP's mean charges of an element differed by 0.01 e in the median, and by about 0.3 e at most, in perchlorates, where our DFT code's match a calculation with all the electrons."}, "notes": ["A Bader charge is not an oxidation state: in a salt it's usually smaller, and in an alloy it also counts how the atoms share the space.", "Our own script averages the atoms' charges, and gives any maximum of the density on a bond between two like atoms of a non-metal or metalloid to those atoms.", "Electrons between the atoms, as in an electride, count as an atom's unless the density has a maximum there.", "The remaining notes are on the crystal's structure and ground state.", "Without a U, r²SCAN can turn an insulating oxide or halide with moments into a metal.", "r²SCAN can give a metal moments that are too large, or that the real one lacks, and can choose the wrong order."], "caution": "The crystal's structure or ground state is in some doubt; see the notes after the results.", "structure": {"cell": {"a": 5.239, "c": 15.408}, "sites": [["Ag", "6c", 0, 0, 0.134], ["Rh", "6c", 0, 0, 0.337], ["O", "18f", 0.0089, 0.3843, 0.9294]], "relaxed_in": "r²SCAN", "starting_structure": "a calculated one from the Open Quantum Materials Database"}, "values": {"mean_charges_e": {"Ag": 0.91, "Rh": 1.7, "O": -0.87}, "mean_basin_volumes_Å3": {"Ag": 16.1, "Rh": 10.6, "O": 11.4}}, "ground_state": {"method": "r²SCAN", "program": "our DFT code", "energy_above_hull_meV_per_atom": 79, "magnetic_order": "antiferromagnetic"}, "notes_on_the_results": {"notes": ["The remaining notes are on the crystal's structure and ground state.", "In its magnetic order, a distortion strains the crystal by up to 2.2% and shifts atoms by up to 0.05 Å, which is averaged out in the structure that is given.", "The ground state leaves out spin–orbit coupling, which is strong on Rh, and can change or remove the moments, and with them the order and any gap."]}, "run_times": {"this_property": ["Our DFT code, r²SCAN single point with Bader charges (20 atoms, 400 k-points, spin-polarised): 50 s on 16 vCPUs (AMD EPYC)."]}}